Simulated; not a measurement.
{"formula": "La2ScHfPt2", "space_group": "Ibam", "property": "optical response and colour of a metal", "method": {"name": "r²SCAN", "program": "dft", "known_error": "In our tests on 21 metals, its reflectance near 633 nm missed the measured one by 4 percentage points in the median, but by 19 to 28 in copper, TiN and AuAl₂, and in an earlier test by 38 in VN."}, "notes": ["The spectrum is that of independent particles, without local fields or spin–orbit coupling. The free electrons' damping isn't calculated, but taken as 0.1 eV. The transitions between bands are smeared by 0.1 eV, and their lifetimes, which would smooth peaks and dips, are left out.", "A reflectance is a flat surface's at normal incidence, and the colour is that of its mirror reflection in daylight. They and ε are means over polarisations. The film is free-standing and has that mean ε, and the sunlight is AM1.5G. The sphere is far smaller than the wavelength, and a value for a range is a mean over photon energy. The dip is the lowest clear local minimum from 390 to 750 nm, and its place is only rough.", "r²SCAN misplaces the f levels of La, so the transitions from or to them are unreliable.", "The lowest plasmon is taken as the first energy at which ε₁ rises through zero with an ε₂ under 2, or under 5 if that zero is sharp. The strongest peak of energy loss can lie far higher. Over 8 eV ε₁ often grazes zero, so the plasmon can be many eV wide, and another zero could have counted. Its energy hasn't been tested against measurement."], "values": {"unscreened_plasma_energy_of_free_electrons_eV": 3.64, "least_unscreened_plasma_energy_over_polarisations_eV": 3.24, "polarisation_of_plasmon_and_onset": "along b", "lowest_plasmon_eV": 12.16, "interband_onset_eV": null, "reflectance_percent": {"450 nm": 47, "550 nm": 54, "633 nm": 55, "650 nm": 56}, "permittivity_at_633_nm": {"ε1": -0.89, "ε2": 20}, "dip_in_reflectance": {"wavelength_nm": 400, "reflectance_percent": 38}, "interband_ε2": {"0.5 eV": 42, "0.75 eV": 19, "1 eV": 12, "1.25 eV": 14, "1.5 eV": 18, "2 eV": 19, "3 eV": 8.8, "5 eV": 11}, "plasmonic_quality_−ε1/ε2_at_633_nm": 0.05, "colour_CIELAB": {"L*": 78, "a*": -3, "b*": 7, "C*": 8}, "sunlight_absorbed_by_an_opaque_piece_percent": 46, "daylight_through_a_10_nm_film_percent": 26, "width_of_hyperbolic_range_eV": 0.0, "absorption_of_a_small_sphere_in_water_um2_per_um3": {"400 to 700 nm": 20, "700 to 1350 nm": 6.7}, "mean_interband_ε2_from_800_to_2500_nm": 18}, "structure": {"cell": {"a": 6.636, "b": 13.738, "c": 6.626}, "sites": [["La", "8j", 0.2472, 0.1894, 0], ["Sc", "4a", 0, 0, 0.25], ["Hf", "4b", 0.5, 0, 0.25], ["Pt", "8j", 0.2417, 0.4003, 0]], "relaxed_in": "r²SCAN", "starting_structure": "a calculated one from the Alexandria database"}, "ground_state": {"method": "r²SCAN", "program": "dft", "energy_above_hull_meV_per_atom": 0, "magnetic_order": "none"}, "notes_on_the_results": {"notes": ["The free electrons' plasma energy is 3.64 eV (3.2 along a, 4.2 along b and 3.4 along c). The plasmon is given for light polarised along b, where the crystal conducts best. That polarisation's ε₁ first rises through zero at 1.31 eV, but with an ε₂ of 17 that is too damped to count as a plasmon. The lowest zero that is sharp, or has little loss, is the plasmon at 12.16 eV.", "Up to 8 eV, the mean ε₂ of the transitions between bands has local peaks of 22 at 1.8 eV and 11 at 4.9 eV. For light polarised along b, the ε₂ of the transitions between bands is already over 1 at 0.3 eV, the lowest energy that is looked at, so no onset is given. A clear window, in which it stays under 1 just above the plasmon, is looked for only where the plasmon lies under 5 eV.", "At 633 nm, by axis, ε is 2.8 + 20i along a, −7.8 + 18i along b and 2.2 + 21i along c. Depending on the polarisation, it reflects 52% along a, 62% along b and 53% along c, a contrast of 10 points.", "The absorption of a small sphere of it in water has no strong, clear peak between 0.5 and 5 eV, but rises to 47 μm² per μm³ by 5 eV. The sphere's plasmon needs ε₁ near −3.5 and a small ε₂.", "From 3.45 eV to 4.18 eV, ε₁ is negative for one polarisation and positive for another, and that is the widest of several such stretches. But to count as hyperbolic it has to be larger in size than ε₂ in both, and no such range is 0.05 eV wide. Within that stretch it comes nearest at 3.68 eV, where ε is 1.3 + 8.1i along a, −1.5 + 9.8i along b and 0.95 + 8.3i along c."]}, "run_times": {"this_property": ["r²SCAN single point with independent-particle optics (12 atoms, 200 k-points, 100-point k-mesh for the optics, 270 bands, k·p interpolation between the k-points): 3.5 min on 4 vCPUs (AMD EPYC)."]}}